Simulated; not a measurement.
{"formula": "Hf6CrRu5", "space_group": "Immm", "property": "relaxed structure and formation energy", "method": {"name": "r²SCAN", "program": "our DFT code", "known_error": "On magnetic metals in our tests, it missed measured formation enthalpies by 0.08 eV per atom and volumes by 2% on average. Its competing phases and elements may have used any of our builds. Put on one zero, their energies agreed within 0.13 meV per atom in nine of ten, but about one magnetic run in fifty ended in another state."}, "notes": ["A learned potential took the relaxation's first steps, and DFT finished it. No distortion of lower symmetry was looked for, except any that an order of spins or orbitals brings, so the crystal may be unstable against one.", "The values with spin–orbit coupling rest on a further run, with no atom moved and the spins started along c. All the others leave it out. In our tests on six compounds, our DFT code and VASP differed by 0.01 eV per atom on average in the coupling's effect on the formation energy.", "The hull is built from a list of measured and predicted phases of these elements, in the same method. Most of those were relaxed by a learned potential and then loosely by DFT, which in a few left the potential's cell as it was.", "In our tests the cohesive energies of 22 transition metals missed by 0.4 eV per atom on average, and a compound carries its elements' errors in proportion.", "The states at the Fermi level are averaged over about 0.1 eV.", "A label such as Hf1 counts that element's sites, in the structure's order.", "Our list of phases has no other structure of this formula, so none was compared.", "r²SCAN puts the magnetic metals Cr, Fe and Co too low in energy beside many of their compounds, so one that has been made can seem unstable, most of all where that element is among its competing phases. In our tests, the formation energies of CoSb, Co₂P, Zr₂Co, HfCo₂, FeGe, FeSi and Cr₃Si lay about 0.1 to 0.2 eV per atom above measured ones, but those of Pt's alloys with Cr or Fe (CrPt₃, FePt, FePt₃ and Fe₃Pt) lay about as far below.", "r²SCAN can give a metal moments that are too large, or that the real one lacks, and can choose the wrong order."], "values": {"formation_energy_eV_per_atom": -0.681, "energy_above_hull_meV_per_atom": 39, "cohesive_energy_eV_per_atom": 6.78, "band_gap_eV": 0.0, "states_at_fermi_level_per_eV_per_atom": 0.39, "unenhanced_sommerfeld_coefficient_mJ_per_K2_per_mol_of_atoms": 0.92, "density_g_per_cm3": 13.33, "volume_Å3_per_atom": 16.91, "magnetic_order": "ferromagnetic", "kind_of_order_is_decided_in_this_method": true, "net_moment_μB_per_formula_unit": 1.83, "formation_energy_with_spin_orbit_eV_per_atom": -0.692, "band_gap_with_spin_orbit_eV": 0.0, "states_at_fermi_level_with_spin_orbit_per_eV_per_atom": 0.39, "dimensions_of_bonding": 3, "is_polar": false, "nearest_neighbours_Å": {"Hf–Ru": 2.79, "Hf–Cr": 2.81}, "neighbours": {"Hf1": "6 Ru (4 at 2.79 and 2 at 2.80 Å), 2 Cr at 2.81 Å and 6 Hf (1 at 3.21, 4 at 3.24 and 1 at 3.27 Å)", "Hf2": "7 Ru (3 at 2.79, 1 at 2.80 and 3 at 2.81 Å), 1 Cr at 2.81 Å and 6 Hf (3 at 3.22, 2 at 3.24 and 1 at 3.26 Å)", "Cr": "8 Hf at 2.81 Å and 6 Ru (4 at 3.21 and 2 at 3.24 Å)", "Ru1": "8 Hf (4 at 2.79 and 4 at 2.80 Å), 4 Ru at 3.23 Å and 2 Cr at 3.24 Å", "Ru2": "8 Hf (2 at 2.79 and 6 at 2.81 Å), 2 Cr at 3.21 Å and 4 Ru at 3.24 Å", "Ru3": "8 Hf (6 at 2.79 and 2 at 2.80 Å) and 6 Ru (2 at 3.23 and 4 at 3.24 Å)"}, "lowest_mixture_of_other_formulas": [{"formula": "HfRu", "space_group": "Pm-3m", "share_of_atoms": 0.833, "formation_energy_eV_per_atom": -0.864, "structure_is_from": "the Materials Project"}, {"formula": "Cr", "share_of_atoms": 0.083}, {"formula": "Hf", "share_of_atoms": 0.083}], "energy_above_that_mixture_meV_per_atom": 39}, "structure": {"cell": {"a": 4.57, "b": 6.483, "c": 13.696}, "sites": [["Hf", "4g", 0, 0.2524, 0], ["Hf", "8l", 0, 0.2482, 0.3327], ["Cr", "2b", 0, 0.5, 0.5], ["Ru", "2c", 0.5, 0.5, 0], ["Ru", "4i", 0, 0, 0.1646], ["Ru", "4j", 0.5, 0, 0.3328]], "relaxed_in": "r²SCAN", "before_relaxation": {"source": "a calculated one from the Alexandria database", "space_group": "Immm", "cell": {"a": 4.585, "b": 6.471, "c": 13.742}, "sites": [["Hf", "4g", 0, 0.2479, 0], ["Hf", "8l", 0, 0.251, 0.3342], ["Cr", "2b", 0, 0.5, 0.5], ["Ru", "2c", 0.5, 0.5, 0], ["Ru", "4i", 0, 0, 0.1666], ["Ru", "4j", 0.5, 0, 0.3331]]}}, "notes_on_the_results": {"notes": ["The formation energy is relative to hcp Hf, antiferromagnetic bcc Cr and hcp Ru."]}, "run_times": {"relaxation_and_ground_state": ["The learned potential PET-OMat, first guess at the structure, which DFT may not use (12 atoms): 10 s on 4 vCPUs (AMD EPYC).", "Our DFT code, r²SCAN single point, 2 runs (12 atoms): 17 s (48 k-points, spin-polarised) and 28 s (240 k-points, light settings) on 4 vCPUs (Intel Xeon).", "Our DFT code, r²SCAN single point, 12 runs (spin-polarised): from 12 s (12 atoms, 240 k-points, light settings) to 12 min (48 atoms, 144 k-points) on 16 vCPUs, summing to 23 min.", "Our DFT code, r²SCAN relaxation, 6 runs: from 27 s (12 atoms, 192 k-points, spin-polarised, 5 steps) to 14 min (48 atoms, 144 k-points, spin-polarised, 5 steps) on 16 vCPUs, summing to 30 min.", "Our DFT code, r²SCAN single point with band energies (12 atoms, 576 k-points, bands at 194 k-points, spin-polarised): 1.8 min on 16 vCPUs (Intel Xeon).", "Our DFT code, r²SCAN single point with density of states (12 atoms, 135 k-points, 1,080-point k-mesh for the density of states, spin-polarised): 61 s on 16 vCPUs (Intel Xeon).", "Our DFT code, r²SCAN+SOC single point with density of states (12 atoms, 135 k-points, 1,080-point k-mesh for the density of states): 2.5 min on 16 vCPUs (Intel Xeon).", "Together these used 16 vCPU-hours."]}}